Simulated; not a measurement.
{"formula": "BaBiO2F", "space_group": "P2_1/m", "property": "band gap under pressure", "method": {"name": "r²SCAN, from cells of slightly less and more volume with the shape and atoms relaxed, at 0 K", "program": "dft", "known_error": "In our tests of r²SCAN on nine mostly stiff crystals without moments, the gap's dE/d ln V was on average 1.0 eV from the measured one and its dE/dP 7 meV per GPa, though a soft crystal's error per GPa can be many times that."}, "notes": ["The slopes leave out spin–orbit coupling, which can change them."], "caution": "The crystal's structure or ground state is in some doubt; see the notes after the results.", "values": {"gap_slope_with_pressure_meV_per_GPa": -70.3, "gap_slope_with_log_volume_eV": 2.05, "least_direct_gap_slope_with_log_volume_eV": 1.16, "hydrostatic_bulk_modulus_GPa": 29.2}, "structure": {"cell": {"a": 6.986, "b": 4.308, "c": 8.205, "beta": 118.02}, "sites": [["Ba", "2e", 0.2239, 0.25, 0.4665], ["Bi", "2e", 0.1826, 0.25, 0.9622], ["O", "2e", 0.0254, 0.25, 0.6796], ["O", "2e", 0.9367, 0.25, 0.0522], ["F", "2e", 0.529, 0.25, 0.3683]], "relaxed_in": "r²SCAN", "starting_structure": "a calculated one from the Open Quantum Materials Database"}, "ground_state": {"method": "r²SCAN", "program": "dft", "energy_above_hull_meV_per_atom": 50, "band_gap_eV": 3.27, "band_gap_with_spin_orbit_eV": 3.19, "magnetic_order": "none"}, "notes_on_the_results": {"notes": ["With 2% less and more volume (steps of 0.02 in ln V), and the shape and atoms relaxed, the pressure changes by +0.62 and −0.54 GPa, which is a bulk modulus of 29.2 GPa. Each 1% of volume changes a by 0.51%, b by 0.10% and c by 0.11%, and the angles too.", "The r²SCAN gap changes by −42 meV when squeezed and by +41 meV when stretched, so dE/d ln V is 2.05 eV and dE/dP is −70.3 meV per GPa.", "The least direct gap changes by −24 meV when squeezed and by +22 meV when stretched, so its dE/d ln V is 1.16 eV and its dE/dP is −39.6 meV per GPa.", "The remaining notes are on the crystal's structure and ground state.", "The crystal's relaxation moved far from the starting structure.", "Without spin–orbit coupling, a wide gap in r²SCAN of an oxide of Bi is typically within about 10% of the measured edge of absorption."]}, "run_times": {"this_property": ["r²SCAN relaxation in a fixed cell, 7 runs (10 atoms, 180 k-points): from 11 s (5 steps) to 26 s (4 steps) on 16 vCPUs, summing to 1.9 min.", "r²SCAN single point with band energies, 3 runs (10 atoms, 48 k-points, bands at 58 k-points): 35 to 36 s each on 4 vCPUs (AMD EPYC), summing to 1.8 min.", "Together these used 38 vCPU-minutes."]}}